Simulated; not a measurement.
{"formula": "Hf2InC", "space_group": "P6_3/mmc", "property": "relaxed structure and ground state", "method": {"name": "r²SCAN+D4", "program": "dft", "in_general": "The crystal is relaxed with density functional theory in a plane-wave PAW code, using r²SCAN+D4, with spin. That is r²SCAN, a meta-GGA functional, with the D4 correction for dispersion forces. DFT starts from a learned potential's guess (PET-MAD or PET-OMat) where that lies near the starting structure, and from the starting structure too where the guess goes far. A few collinear magnetic orders are tried wherever a moment survives, and the relaxation keeps the starting symmetry unless such an order lowers it. All this is at 0 K, for perfectly ordered crystals, without zero-point energy, spin–orbit coupling or a Hubbard U. D4 adds an attraction between pairs of atoms, whose strength goes by their elements, their numbers of neighbours and their estimated charges, and a term for triples. For many elements the pairs' strength can change abruptly with the number of neighbours, which put steps of up to 40 meV per atom in the energies of their measured crystals as we scaled the cells. Such steps turned up with Be, Na, Mg, K, Ca, Cr, Mn, Fe, Co, Ni, Rb, Sr, Tc, Ru, Pd, In, Sn, Cs, Ba, Eu, Re, Os, Tl and Pb, though seldom with some of them. Smaller ones, of up to about 7 meV per atom, also turned up with some of the other elements, most often Mo and W."}, "notes": ["The dispersion term of r²SCAN+D4 can change abruptly with an atom's number of neighbours. As we scaled measured crystals' cells, this put steps of up to 8 meV per atom in the energies of some with In. We didn't check this crystal or its elements' references for such a step. One could make its cell and energy wrong."], "values": {"volume_Å3_per_atom": 17.48, "density_g_per_cm3": 11.49, "formation_energy_eV_per_atom": -0.83, "band_gap_eV": 0.0, "magnetic_order": "none"}, "structure": {"cell": {"a": 3.309, "c": 14.754}, "sites": [["Hf", "4f", "1/3", "2/3", 0.5826], ["In", "2c", "1/3", "2/3", 0.25], ["C", "2a", 0, 0, 0]], "relaxed_in": "r²SCAN+D4", "starting_structure": "a calculated one from the Materials Project", "before_relaxation": {"space_group": "P6_3/mmc", "cell": {"a": 3.31, "c": 14.773}, "sites": [["Hf", "4f", "1/3", "2/3", 0.5823], ["In", "2c", "1/3", "2/3", 0.25], ["C", "2a", 0, 0, 0]]}}, "notes_on_the_results": {"notes": ["Relaxed Hf₂InC: space group P6_3/mmc, 8 atoms in the primitive cell, 17.48 Å³ per atom, 11.49 g/cm³", "Neighbours: Hf has 3 C at 2.27 Å, 9 Hf (3 at 3.10 and 6 at 3.31 Å) and 3 In at 3.12 Å. In has 6 Hf at 3.12 Å and 6 In at 3.31 Å [anticuboctahedron]. C has 6 Hf at 2.27 Å [CHf₆ octahedron, angles 86 to 94°].", "Formation energy: −0.830 eV per atom, from hcp Hf (space group P6_3/mmc), fcc In (space group Fm-3m, not its usual form) and graphite (space group P6_3/mmc).", "Magnetism: no moments. No lower state came from starting with parallel spins.", "Band gap (r²SCAN+D4): none, so it is a metal. The density of states at the Fermi level, averaged over about 0.1 eV, is 0.23 per eV per atom."]}, "run_times": {"this_calculation": ["r²SCAN+D4 single point, 5 runs (8 atoms): from 6 s (363 k-points, light settings) to 22 s (900 k-points) on 4 vCPUs, summing to 68 s.", "r²SCAN+D4 relaxation (8 atoms, 363 k-points, 4 steps): 20 s on 4 vCPUs (Intel Xeon).", "r²SCAN+D4 single point with band energies (8 atoms, 432 k-points, bands at 150 k-points): 30 s on 4 vCPUs (Intel Xeon).", "Together these used 7.9 vCPU-minutes."]}}